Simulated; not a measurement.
{"formula": "C12H20O5", "space_group": "C2", "property": "orbital make-up of the electronic states", "method": {"name": "r²SCAN+rVV10, with Löwdin's projections of the states", "program": "our DFT code", "known_error": "In our tests on 61 crystals, our DFT code and VASP agreed within 0.05 eV on a centre and 1 point on a share nine times in ten, but another choice of orbitals often changes a share by 10 to 60% of itself, and typically moves a centre by 0.1 eV, or by 0.3 for an early metal's d and 0.7 for a metal's p."}, "notes": ["Our DFT code projects the states on free atoms' orbitals, made orthogonal by Löwdin's method, and our own script averages over energy, so counts and shares are approximate.", "A shell's centre is the mean energy of the middle 80% of its filled states, over all its element's atoms, and its marks are the means around their 10% and 90% points. Its count includes its share of the bonds, so a formally empty shell has one too.", "What a shell has below the lowest energy that is counted, as in the 2s bands of N, O and F, is left out, so its count can be short.", "Energies are from the valence-band top, and states are counted down to −12 eV. A shell may have gaps between its marks, so its centre is a mean and needn't be a level. Weight in a distant band can pull a mark far out, and the centre too.", "The shares of the highest filled and the lowest empty state are means over any states that are degenerate with them. Those within 0.3 eV can differ, since a flatter band nearby can outweigh that state.", "The rest of the states lies in shells that aren't named, such as most elements' outer s, or in no orbital, as between the atoms.", "The remaining notes are on the crystal's structure and ground state.", "In a crystal of molecules, the gap in r²SCAN+rVV10 was typically 35 to 45% narrower than by G₀W₀ in our tests."], "values": {"filled_shells": {"C 2p": {"electrons_per_atom": 2.8, "centre_eV": -4.7, "lower_mark_eV": -8.6, "upper_mark_eV": -1.5}, "H 1s": {"electrons_per_atom": 0.7, "centre_eV": -4.96, "lower_mark_eV": -9.6, "upper_mark_eV": -2.2}, "O 2p": {"electrons_per_atom": 4.6, "centre_eV": -3.78, "lower_mark_eV": -8.3, "upper_mark_eV": -0.9}}, "shares_within_0.3_eV_of_the_valence_band_top_percent": {"C 2p": 76, "O 2p": 16, "H 1s": 6, "the rest": 2}, "shares_within_0.3_eV_of_the_conduction_band_bottom_percent": {"C 2p": 57, "O 2p": 19, "H 1s": 12, "the rest": 12}, "shares_of_the_highest_filled_state_percent": {"C 2p": 77, "O 2p": 17, "H 1s": 5, "the rest": 2}, "shares_of_the_lowest_empty_state_percent": {"C 2p": 63, "H 1s": 12, "O 2p": 11, "the rest": 14}}, "structure": {"cell": {"a": 16.637, "b": 4.856, "c": 15.941, "beta": 113.89}, "sites": [["C", "4c", 0.0652, 0, 0.2506], ["C", "4c", 0.1059, 0.3623, 0.6697], ["C", "4c", 0.1042, 0.9347, 0.1809], ["C", "4c", 0.1218, 0.443, 0.8328], ["C", "4c", 0.1167, 0.8721, 0.3451], ["C", "4c", 0.1294, 0.5237, 0.992], ["C", "4c", 0.1341, 0.4412, 0.5921], ["C", "4c", 0.1568, 0.5111, 0.7611], ["C", "4c", 0.1694, 0.59, 0.9238], ["C", "4c", 0.1901, 0.0838, 0.2037], ["C", "4c", 0.208, 0.9842, 0.387], ["C", "4c", 0.2243, 0.3357, 0.6116], ["H", "4c", 0.0015, 0.6058, 0.6213], ["H", "4c", -0.0025, 0.9243, 0.2248], ["H", "4c", 0.0519, 0.4942, 0.805], ["H", "4c", 0.0617, 0.5994, 0.9675], ["H", "4c", 0.0444, 0.101, 0.3925], ["H", "4c", 0.0627, 0.223, 0.2583], ["H", "4c", 0.0588, 1.0087, 0.1133], ["H", "4c", 0.0866, 0.3353, 0.5311], ["H", "4c", 0.1096, 0.7814, 0.517], ["H", "4c", 0.1153, 0.1402, 0.6809], ["H", "4c", 0.1263, 0.2195, 0.8439], ["H", "4c", 0.1138, 0.7139, 0.1766], ["H", "4c", 0.1198, 0.6486, 0.3376], ["H", "4c", 0.1671, 0.6126, 0.0595], ["H", "4c", 0.1273, 0.3008, 0.0014], ["H", "4c", 0.1571, 0.7333, 0.75], ["H", "4c", 0.1677, 0.8128, 0.9119], ["H", "4c", 0.2157, 0.2017, 0.405], ["H", "4c", 0.2389, 0.5321, 0.9525], ["H", "4c", 0.2341, 0.1203, 0.6322], ["O", "4c", 0.0143, 0.4128, 0.6402], ["O", "4c", 0.0683, 0.9129, 0.4017], ["O", "4c", 0.1241, 0.7301, 0.5807], ["O", "4c", 0.2003, 0.3282, 0.2189], ["O", "4c", 0.2463, 0.4116, 0.7953]], "relaxed_in": "r²SCAN+rVV10", "starting_structure": "a measured one from the Crystallography Open Database"}, "ground_state": {"method": "r²SCAN+rVV10", "program": "our DFT code", "energy_above_hull_meV_per_atom": 158, "magnetic_order": "none"}, "notes_on_the_results": {"notes": ["The remaining notes are on the crystal's structure and ground state.", "Its volume ends 6% smaller than in the measured structure from which it began. The calculation leaves out thermal and zero-point expansion."]}, "run_times": {"this_property": ["Our DFT code, r²SCAN+rVV10 single point with density of states (74 atoms, 6×6×6 k-mesh, 12×12×12 k-mesh for the density of states): 11 min on 16 vCPUs (AMD EPYC)."]}}